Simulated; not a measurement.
{"formula": "Ca2ZrNbN4", "space_group": "P2/m", "property": "orbital make-up of the electronic states", "method": {"name": "r²SCAN, with Löwdin's projections of the states", "program": "our DFT code", "known_error": "In our tests on 61 crystals, our DFT code and VASP agreed within 0.05 eV on a centre and 1 point on a share nine times in ten, but another choice of orbitals often changes a share by 10 to 60% of itself, and typically moves a centre by 0.1 eV, or by 0.3 for an early metal's d and 0.7 for a metal's p."}, "notes": ["Our DFT code projects the states on free atoms' orbitals, made orthogonal by Löwdin's method, and our own script averages over energy, so counts and shares are approximate.", "A shell's centre is the mean energy of the middle 80% of its filled states, over all its element's atoms, and its marks are the means around their 10% and 90% points. Its count includes its share of the bonds, so a formally empty shell has one too.", "What a shell has below the lowest energy that is counted, as in the 2s bands of N, O and F, is left out, so its count can be short.", "Energies are from the Fermi level, and states are counted down to −12 eV. A shell may have gaps between its marks, so its centre is a mean and needn't be a level. Weight in a distant band can pull a mark far out, and the centre too.", "Densities of states are of both spins, and are converged to about 5%, except beside narrow peaks and in dips. Those at the Fermi level are averaged over about 0.1 eV, so beside a steep edge they take in its tail.", "The rest of the states lies in shells that aren't named, such as most elements' outer s, or in no orbital, as between the atoms. Most metals' empty p shells aren't projected on, so their neighbours' counts and shares take in part of that weight.", "The empty d shell of Ca is projected on for the shares, and not for the counts.", "The d shell of Ca is wide enough to take in part of the neighbours' states, so its weight at the Fermi level can be too high."], "values": {"filled_shells": {"Zr 4d": {"electrons_per_atom": 2.2, "centre_eV": -4.44, "lower_mark_eV": -5.8, "upper_mark_eV": -2.1}, "Nb 4d": {"electrons_per_atom": 3.1, "centre_eV": -4.52, "lower_mark_eV": -5.9, "upper_mark_eV": -1.0}, "N 2p": {"electrons_per_atom": 4.4, "centre_eV": -4.03, "lower_mark_eV": -5.6, "upper_mark_eV": -2.6}}, "states_at_the_fermi_level_per_eV_per_atom": 0.22, "mean_states_per_eV_per_atom_in_ranges_from_the_fermi_level": {"−1.5 to 0 eV": 0.083, "−0.3 to 0 eV": 0.19, "0 to 0.3 eV": 0.28, "0 to 1.5 eV": 0.36}, "shares_at_the_fermi_level_percent": {"Nb 4d": 44, "N 2p": 22, "Ca 3d": 16, "Zr 4d": 14, "the rest": 4}, "states_at_the_fermi_level_per_eV_per_atom_of_its_element": {"Ca 3d": 0.14, "Zr 4d": 0.24, "Nb 4d": 0.79, "N 2p": 0.098}}, "structure": {"cell": {"a": 5.613, "b": 3.238, "c": 5.865, "beta": 108.49}, "sites": [["Ca", "1a", 0, 0, 0], ["Ca", "1e", 0.5, 0.5, 0], ["Zr", "1f", 0, 0.5, 0.5], ["Nb", "1g", 0.5, 0, 0.5], ["N", "2m", 0.2469, 0, 0.7137], ["N", "2n", 0.2683, 0.5, 0.2858]], "relaxed_in": "r²SCAN", "starting_structure": "a calculated one from the Alexandria database"}, "ground_state": {"method": "r²SCAN", "program": "our DFT code", "energy_above_hull_meV_per_atom": 15, "magnetic_order": "none"}, "notes_on_the_results": {"notes": ["Within 1.5 eV of the Fermi level the density of states, per eV and atom and averaged over about 0.1 eV, is highest (0.47) at +0.75 eV. Unaveraged, it is under 0.002, as in a gap or a very light band, from about −1.73 to −1.23 eV."]}, "run_times": {"this_property": ["Our DFT code, r²SCAN single point with density of states, 2 runs (8 atoms, 539 k-points, 3,120-point k-mesh for the density of states): 23 to 27 s each on 16 vCPUs (AMD EPYC).", "Of these, the runs added for the analysis of the shells (methods run: r²SCAN) used 6.1 vCPU-minutes.", "Of these, the runs added for the analysis of the Fermi level (methods run: r²SCAN) used 7.2 vCPU-minutes.", "A calculation may also rest on runs that weren't added for it."]}}